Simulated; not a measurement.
{"formula": "Co2PuI8", "space_group": "P-1", "property": "plasma frequency and Fermi velocity", "method": {"name": "r²SCAN+U+rVV10 (U = 2.3 eV on Co)", "program": "The DFT code and BoltzTraP2 26.3.1", "known_error": "In our tests on 28 metals, its plasma frequencies missed the measured ones by 13% in the median and were mostly too high, most of all in the magnets Fe and FeSn, at 1.7 and 2.6 times the measured."}, "notes": ["BoltzTraP2 interpolated the bands from 674 irreducible k-points. The sums over the Fermi surface are at 300 K, without spin–orbit coupling. The plasma frequency is Drude's, unscreened. All electrons are taken to have one mean free path λ, which isn't calculated. Correlations that make electrons heavier are left out.", "In reality an actinide's 5f bands are much changed by spin–orbit coupling and by correlation, which are left out, so these figures are only a rough guide wherever those bands reach the Fermi level.", "These figures depend on the U, and this method can leave a real Mott insulator metallic.", "These are the figures of the magnetic order that is given, and can change much with that order.", "The remaining notes are on the crystal's structure and ground state.", "A partly filled 5f shell has several states in r²SCAN, and a calculation can end in one that is up to 0.1 eV per atom above the lowest, with another gap and another ranking of the magnetic orders. An order of the 5f electrons can distort a crystal far more here than it really does: in our tests it strained a cubic one by 3.5%.", "r²SCAN puts the filled 5f levels of plutonium too high and the empty ones too low, which can close a gap, and then makes its magnetic order unreliable.", "r²SCAN+U+rVV10 can choose the wrong magnetic order, or give one to a crystal that really has none."], "caution": "The crystal's structure or ground state is in some doubt; see the notes after the results.", "values": {"plasma_frequency_eV": 0.42, "rms_fermi_velocity_1e5_m_per_s": 0.66, "resistivity_times_mean_free_path_1e-16_ohm_m2": 196, "lowest_plasma_frequency_eV": 0.33, "highest_plasma_frequency_eV": 0.5, "resistivity_times_mean_free_path_along_best_axis_1e-16_ohm_m2": 154, "resistivity_times_mean_free_path_along_worst_axis_1e-16_ohm_m2": 309, "spin_polarisation_of_current_percent": 100}, "structure": {"cell": {"a": 6.911, "b": 7.3, "c": 8.518, "alpha": 89.6, "beta": 88.89, "gamma": 88.81}, "sites": [["Co", "2i", 0.3755, 0.1682, 0.2552], ["Pu", "1a", 0, 0, 0], ["I", "2i", 0.245, 0.8268, 0.7374], ["I", "2i", 0.2462, 0.8309, 0.2539], ["I", "2i", 0.2574, 0.3307, 0.9946], ["I", "2i", 0.2582, 0.3395, 0.4959]], "relaxed_in": "r²SCAN+U+rVV10 (U = 2.3 eV on Co)", "starting_structure": "a calculated one from the Alexandria database"}, "ground_state": {"method": "r²SCAN+U+rVV10", "program": "dft", "energy_above_hull_meV_per_atom": 72, "magnetic_order": "ferromagnetic", "kind_of_order_is_decided_in_this_method": false}, "notes_on_the_results": {"notes": ["The plasma frequency is 0.50 eV at 5° from the normal to the bc plane, 0.43 at 9° from c and 0.33 at 7° from b, with a root mean square of 0.42.", "The resistivity times λ is 154 × 10⁻¹⁶ Ω m² at 15° from the normal to the bc plane, 180 at 16° from c and 309 at 3° from the normal to the ac plane, with a harmonic mean of 196.", "The mean plasma frequency is 0.42 eV for the majority spin and 0.01 eV for the minority spin, which add in squares. In these sums the two spins have 0.62 and 0.00 states per eV and atom. With one relaxation time, the current's spin polarisation is 100%, in favour of the majority spin.", "The remaining notes are on the crystal's structure and ground state.", "The crystal's relaxation moved far from the starting structure.", "The crystal's relaxation began in space group C2/m with 11 atoms in the primitive cell, and didn't keep that symmetry.", "The ground state's moments on plutonium are the spins alone, without the orbital moments that spin–orbit coupling brings. The real moments on plutonium, and their order, may be quite different, or they may vanish.", "The magnetic order is undecided, since no other order was obtained on this structure.", "The crystal comes out as a metal with its U, which suits insulators: a U favours moments, and an order of charges or orbitals that would open a gap can be missed."]}, "run_times": {"this_property": ["r²SCAN+U+rVV10 single point with band energies, 6 runs (11 atoms, 180 k-points, spin-polarised): from 5.4 min (bands at 98 k-points) to 14 min (bands at 337 k-points) on 16 vCPUs (Intel Xeon), summing to 55 min.", "BoltzTraP2, band interpolation and Boltzmann transport, 3 runs (11 atoms, 10 bands): from 3 s (98 irreducible k-points) to 6 s (674 irreducible k-points) on 4 vCPUs (AMD EPYC), summing to 12 s.", "Together these used 15 vCPU-hours."]}}